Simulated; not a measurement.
{"formula": "Ni15Ti4O24", "space_group": "P-3m1", "property": "relaxed structure and formation energy", "method": {"name": "r²SCAN+U (U = 2.4 eV on Ni and 1.4 eV on Ti)", "program": "dft", "known_error": "On oxides and halides with a U in our tests, it missed measured formation enthalpies by 0.03 eV per atom and volumes by 1% on average. Its competing phases and elements may have used any of our builds. Put on one zero, their energies agreed within 0.13 meV per atom in nine of ten, but about one magnetic run in fifty ended in another state."}, "notes": ["A learned potential took the relaxation's first steps, and DFT finished it. No distortion of lower symmetry was looked for, except any that an order of spins or orbitals brings, so the crystal may be unstable against one.", "The hull is built from a list of measured and predicted phases of these elements, in the same method. Most of those were relaxed by a learned potential and then loosely by DFT, which in a few left the potential's cell as it was.", "The energies of the metals with a U, and of O₂, F₂ and Cl₂, each have a shift that is fitted to measured formation enthalpies.", "A label such as Ni1 counts that element's sites, in the structure's order.", "The formation energy is relative to Ni's fitted energy, Ti's fitted energy and O₂'s fitted energy.", "Our list of phases has no other structure of this formula, so none was compared.", "The relaxed crystal is itself among the listed phases, one from the Materials Project.", "In our tests on oxides of divalent Mn or Ni, the gap in r²SCAN with a U was mostly too narrow, by up to 1.8 eV.", "r²SCAN+U can choose the wrong magnetic order, or give one to a crystal that really has none."], "structure": {"cell": {"a": 5.904, "c": 14.375}, "sites": [["Ni", "1a", 0, 0, 0], ["Ni", "2d", "1/3", "2/3", 0.3324], ["Ni", "3e", 0.5, 0, 0], ["Ni", "3f", 0.5, 0, 0.5], ["Ni", "6i", 0.1648, 0.8352, 0.1665], ["Ti", "2c", 0, 0, 0.3759], ["Ti", "2d", "1/3", "2/3", 0.7117], ["O", "2c", 0, 0, 0.2483], ["O", "2d", "1/3", "2/3", 0.0831], ["O", "2d", "1/3", "2/3", 0.5832], ["O", "6i", 0.1503, 0.8497, 0.9252], ["O", "6i", 0.1703, 0.8297, 0.4174], ["O", "6i", 0.4965, 0.5035, 0.247]], "relaxed_in": "r²SCAN+U (U = 2.4 eV on Ni and 1.4 eV on Ti)", "before_relaxation": {"source": "a calculated one from the Materials Project", "space_group": "P-3m1", "cell": {"a": 5.89, "c": 14.343}, "sites": [["Ni", "1a", 0, 0, 0], ["Ni", "2d", "1/3", "2/3", 0.3327], ["Ni", "3e", 0.5, 0, 0], ["Ni", "3f", 0.5, 0, 0.5], ["Ni", "6i", 0.1649, 0.8351, 0.1675], ["Ti", "2c", 0, 0, 0.3764], ["Ti", "2d", "1/3", "2/3", 0.7113], ["O", "2c", 0, 0, 0.2481], ["O", "2d", "1/3", "2/3", 0.0837], ["O", "2d", "1/3", "2/3", 0.5822], ["O", "6i", 0.1505, 0.8495, 0.9249], ["O", "6i", 0.1713, 0.8287, 0.4179], ["O", "6i", 0.4954, 0.5046, 0.2476]]}}, "values": {"formation_energy_eV_per_atom": -1.794, "energy_above_hull_meV_per_atom": 0, "band_gap_eV": 1.69, "gap_is_direct": false, "least_direct_gap_eV": 1.76, "density_g_per_cm3": 5.57, "volume_Å3_per_atom": 10.09, "magnetic_order": "ferrimagnetic", "kind_of_order_is_decided_in_this_method": true, "net_moment_μB_per_formula_unit": 16.0, "dimensions_of_bonding": 3, "is_polar": false, "nearest_neighbours_Å": {"Ti–O": 1.83, "Ni–O": 1.88}, "neighbours": {"Ni1": "6 O at 1.88 Å [NiO₆ octahedron]", "Ni2, Ni3, Ni4 and Ni5": "6 O at 2.05 to 2.10 Å [NiO₆ octahedron, angles 78 to 102°]", "Ti1 and Ti2": "4 O at 1.83 to 1.85 Å [TiO₄ tetrahedron]", "O1, O3, O5 and O6": "1 Ti at 1.83 to 1.85 Å and 3 Ni at 2.05 to 2.08 Å", "O2": "6 Ni (3 at 2.08 and 3 at 2.10 Å)", "O4": "5 Ni (1 at 1.88 and 4 at 2.09 Å)"}, "shortest_distances_of_other_pairs_Å": {"Ni–Ni": 2.92, "Ni–Ti": 3.43, "Ti–Ti": 3.57}, "lowest_mixture_of_other_formulas": [{"formula": "NiTiO3", "space_group": "R-3", "share_of_atoms": 0.465, "formation_energy_eV_per_atom": -2.482, "structure_is_from": "the Materials Project"}, {"formula": "Ni7O8", "space_group": "Fm-3m", "share_of_atoms": 0.349, "formation_energy_eV_per_atom": -1.166, "structure_is_from": "our own calculations"}, {"formula": "NiO", "space_group": "Fm-3m", "share_of_atoms": 0.186, "formation_energy_eV_per_atom": -1.234, "structure_is_from": "the Materials Project"}], "energy_above_that_mixture_meV_per_atom": -4}, "notes_on_the_results": {"notes": ["Through its 6 O, each Ni shares edges with 6 to 12 Ni, and corners with 0 to 6 Ni (Ni–O–Ni 169 to 180°) and 0 to 6 Ti. Through its 4 O, each Ti shares corners with 12 Ni.", "Occupations of the d shells' natural orbitals, out of 1 for each spin, with U = 2.4 eV on Ni and 1.4 eV on Ti: Ni1, majority 1.00 × 3, 0.54 × 2 and minority 1.00 × 3, 0.52 × 2; Ni2, majority 1.00 × 3, 0.99 × 2 and minority 1.00 × 2, 0.99, 0.14 × 2; Ni3, majority 1.00 × 3, 0.99 × 2 and minority 1.00 × 2, 0.99, 0.16, 0.15; Ni4, majority 1.00 × 3, 0.99 × 2 and minority 1.00 × 2, 0.99, 0.15, 0.14. Other sites are left out.", "The band gap is indirect, from Γ to M. Both edges of the gap belong to the majority spin. The least direct gap within one spin lies at L."]}, "run_times": {"relaxation_and_ground_state": ["The learned potential PET-OMat, first guess at the structure, which DFT may not use (43 atoms): 14 s on 4 vCPUs (AMD EPYC).", "r²SCAN+U single point, 49 runs (spin-polarised): from 8 s (43 atoms, 36 k-points, light settings) to 91 s (86 atoms, 16 k-points, light settings) on 16 vCPUs, summing to 20 min.", "r²SCAN+U single point, 37 runs (43 atoms, 36 k-points): from 15 s (light settings) to 3.2 min (spin-polarised, light settings) on 4 vCPUs, summing to 42 min.", "r²SCAN+U single point, 3 runs (spin-polarised): from 4 s (43 atoms, 36 k-points, light settings) to 13 s (86 atoms, 98 k-points) on one H100 GPU, summing to 22 s.", "r²SCAN+U relaxation, 2 runs (43 atoms, 36 k-points, spin-polarised): 56 s (6 steps) and 56 s (5 steps) on 4 vCPUs (AMD EPYC 9R45).", "r²SCAN+U relaxation (86 atoms, 98 k-points, spin-polarised, 5 steps): 15 s on one H100 GPU.", "r²SCAN+U single point with band energies, 2 runs (43 atoms, 196 k-points, spin-polarised): 66 s (bands at 35 k-points) and 1.7 min (bands at 21 k-points) on 16 vCPUs.", "Together these used 9.0 vCPU-hours and 37 s of an H100."]}}